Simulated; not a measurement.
{"formula": "Sc2BiS", "space_group": "R-3m", "property": "plasma frequency and Fermi velocity", "method": {"name": "r²SCAN", "program": "The DFT code and BoltzTraP2 26.3.1", "known_error": "In our tests on 28 metals, its plasma frequencies missed the measured ones by 13% in the median and were mostly too high, most of all in the magnets Fe and FeSn, at 1.7 and 2.6 times the measured."}, "notes": ["BoltzTraP2 interpolated the bands from 266 irreducible k-points. The sums over the Fermi surface are at 300 K, without spin–orbit coupling. The plasma frequency is Drude's, unscreened. All electrons are taken to have one mean free path λ, which isn't calculated. Correlations that make electrons heavier are left out."], "values": {"plasma_frequency_eV": 3.62, "rms_fermi_velocity_1e5_m_per_s": 4.58, "resistivity_times_mean_free_path_1e-16_ohm_m2": 17.6, "lowest_plasma_frequency_eV": 2.28, "highest_plasma_frequency_eV": 4.13, "resistivity_times_mean_free_path_along_best_axis_1e-16_ohm_m2": 13.7, "resistivity_times_mean_free_path_along_worst_axis_1e-16_ohm_m2": 41.8}, "structure": {"cell": {"a": 3.901, "c": 19.978}, "sites": [["Sc", "6c", 0, 0, 0.2368], ["Bi", "3a", 0, 0, 0], ["S", "3b", 0, 0, 0.5]], "relaxed_in": "r²SCAN", "starting_structure": "a calculated one from the Alexandria database"}, "ground_state": {"method": "r²SCAN", "program": "dft", "energy_above_hull_meV_per_atom": 94, "magnetic_order": "none"}, "notes_on_the_results": {"notes": ["The plasma frequency is 4.13 eV in the ab plane and 2.28 along c, with a root mean square of 3.62. On their own k-mesh, these sums have 0.52 states per eV and atom at the Fermi level.", "The resistivity times λ is 13.7 × 10⁻¹⁶ Ω m² in the ab plane and 41.8 along c, with a harmonic mean of 17.6."]}, "run_times": {"this_property": ["r²SCAN single point with band energies, 3 runs (4 atoms, 500 k-points): from 9 s (bands at 98 k-points) to 13 s (bands at 320 k-points) on 4 vCPUs (AMD EPYC), summing to 32 s.", "BoltzTraP2, band interpolation and Boltzmann transport, 2 runs (4 atoms, 4 bands): 5 s (98 irreducible k-points) and 5 s (266 irreducible k-points) on 4 vCPUs (AMD EPYC).", "Together these used 2.8 vCPU-minutes."]}}